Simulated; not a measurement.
{"formula": "Na2InPuI6", "space_group": "R3", "property": "refractive index and optical absorption", "method": {"name": "r²SCAN+rVV10 by independent particles, moved to HSE06's gap, without excitons, local fields, phonons or spin–orbit coupling", "program": "dft", "known_error": "We have no test on magnets, and in our tests on 54 other crystals with direct gaps over 1.2 eV, it missed the refractive index measured below the gap by 3% on average."}, "notes": ["Spin–orbit coupling, which is left out, splits a partly filled f shell, and may change the gap and this spectrum markedly.", "The onsets share the error of HSE06's gap. We have no test on such magnets, and in our tests on four magnetic dioxides of actinides HSE06 missed the measured gap by 0.3 eV on average.", "Coordinates of k are in the reciprocal axes of the conventional cell.", "The remaining notes are on the crystal's structure and ground state.", "A partly filled 5f shell has several states in r²SCAN, and a calculation can end in one that is up to 0.1 eV per atom above the lowest, with another gap and another ranking of the magnetic orders.", "r²SCAN puts the filled 5f levels of plutonium too high and the empty ones too low, so the real gap may be much wider than r²SCAN's, as it was by 1.5 to 2 eV in our tests of three dioxides.", "r²SCAN+rVV10 can choose the wrong magnetic order, or give one to a crystal that really has none."], "caution": "Some of these results are doubtful; see the notes after them.", "values": {"refractive_index_at_long_wavelengths": 2.03, "electronic_permittivity": 4.11, "refractive_index_at_589_nm": 2.27, "refractive_index_at_589_nm_by_polarisation": {"across c": 2.25, "along c": 2.3}, "birefringence_at_long_wavelengths": 0.012, "birefringence_at_589_nm": 0.124, "abbe_number": null, "onset_of_direct_absorption_at_1_per_μm_eV": 2.12, "onset_above_band_gap_eV": 0.06, "onset_of_direct_absorption_at_10_per_μm_eV": 4.09, "direct_absorption_at_589_nm_per_μm": 0, "efficiency_of_an_ideal_solar_cell_0.5_μm_thick_by_direct_absorption_percent": 15.2}, "structure": {"cell": {"a": 7.972, "c": 22.133}, "sites": [["Na", "3a", 0, 0, 0], ["Na", "3a", 0, 0, 0.4878], ["In", "3a", 0, 0, 0.1843], ["Pu", "3a", 0, 0, 0.6729], ["I", "9b", 0.003, 0.3409, 0.4148], ["I", "9b", 0.0118, 0.6316, 0.2519]], "relaxed_in": "r²SCAN+rVV10", "starting_structure": "a calculated one from the Alexandria database"}, "ground_state": {"method": "r²SCAN+rVV10", "program": "dft", "energy_above_hull_meV_per_atom": 37, "magnetic_order": "ferromagnetic", "kind_of_order_is_decided_in_this_method": false}, "notes_on_the_results": {"notes": ["Every transition is moved up by 1.22 eV, which makes the least direct gap 2.11 eV, as in HSE06. The band gap in HSE06 is 2.06 eV, and without phonons nothing is absorbed between the two.", "The transition across r²SCAN+rVV10's least direct gap, at a point near k = (0.24, 0, 0.74), is weak: its Kane energy 2|p|²/m is 0.06 eV, as a mean over polarisations (0.05 across c and 0.10 along c). That is summed over the 2 transitions within about 0.03 eV of the lowest. The first transition at that point whose mean Kane energy is 1 eV or more lies 1.96 eV higher.", "The polarisations' onsets lie close together: their spread, from where one reaches 1 per μm to where all do, is 0.03 eV.", "Up to 9 eV, the mean ε₂, smoothed by 0.1 eV, has 5 peaks, of which the lowest in energy and the most prominent are 0.90 at 2.3 eV, 2.5 at 4.3 eV, 3.7 at 4.9 eV and 5.3 at 6.8 eV.", "The mean index doesn't rise from 656 nm to 486, where it is 2.14 and 2.10, so it has no Abbe number.", "Sunlight (AM1.5G) offers 13.2 mA/cm² above the band gap of 2.06 eV, of which a film 500 nm thick on a mirror, with no reflection at its front, absorbs 9.4. With only the radiative loss of a perfect absorber with that gap, a film's efficiency would be 15.2%. That is as uncertain as the absorption near the edge.", "The shift exceeds the gap that it corrects, so the strength of the absorption near the edge is uncertain. Where that absorption is strong, the index is uncertain too, even at long wavelengths. In a magnet one shift for all transitions is crude, and those within an ion's own shell, which colour many such crystals, are missing. Its magnetic order, with its orbitals, has less symmetry than the given structure, and so adds to any difference between polarisations. Domains, or warmth, would average that part out. With Pu, spin–orbit coupling could lower the edge by anything from almost nothing to about 1.2 eV, and no value from this spectrum is corrected for that. If p, d or f levels of Pu and I form a band edge, spin–orbit coupling mixes them, which can brighten a weak or forbidden transition, though not one that parity forbids. r²SCAN+rVV10 misplaces the f levels of Pu, so the transitions from or to them are unreliable.", "The order of its spins splits polarisations that the given structure makes alike, so the spread of the onsets is unsure, and the birefringence may owe something to that order.", "The remaining notes are on the crystal's structure and ground state.", "The ground state's moments on plutonium are the spins alone, without the orbital moments that spin–orbit coupling brings. The real moments on plutonium, and their order, may be quite different, or they may vanish.", "The magnetic order is undecided, since the lowest states are too close to rank with confidence.", "The gap depends on the order: in r²SCAN+rVV10 and on the same k-points, another state, with opposed spins and no net moment, has a gap that is 0.07 eV wider.", "A distortion to a lower symmetry shifts atoms by up to 0.03 Å, which is averaged out in the structure that is given."]}, "run_times": {"this_property": ["HSE06 single point with band energies, 2 runs (10 atoms, 3×3×3 k-mesh, bands at 10 k-points, spin-polarised): 13 to 28 min each on 16 vCPUs.", "PBEsol+U single point, 2 runs (10 atoms, 8 k-points, spin-polarised): 41 s to 3.2 min each on 4 vCPUs (Intel Xeon).", "PBEsol+U search for the lowest filling of the orbitals (10 atoms, 8 k-points, spin-polarised, light settings): 6.8 min on 4 vCPUs (Intel Xeon).", "r²SCAN+rVV10 single point with independent-particle optics, 2 runs (10 atoms, 120 k-points, spin-polarised): 12 min (1 k-point for the optics, 31 empty bands) and 39 min (80 empty bands, k·p interpolation between the k-points) on 16 vCPUs (Intel Xeon).", "Together these used 25 vCPU-hours."]}}